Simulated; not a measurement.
{"formula": "Cs2HgBr", "space_group": "Cmcm", "property": "relaxed structure and formation energy", "method": {"name": "r²SCAN+rVV10", "program": "our DFT code"}, "notes": ["A learned potential took the relaxation's first steps, and DFT finished it. No distortion of lower symmetry was looked for, except any that an order of spins or orbitals brings, so the crystal may be unstable against one.", "The values with spin–orbit coupling rest on a further run, with no atom moved. All the others leave it out. In our tests on six compounds, our DFT code and VASP differed by 0.01 eV per atom on average in the coupling's effect on the formation energy.", "The hull is built from a list of measured and predicted phases of these elements, in the same method. Most of those were relaxed by a learned potential and then loosely by DFT, which in a few left the potential's cell as it was.", "The states at the Fermi level are averaged over about 0.1 eV.", "A label such as Cs1 counts that element's sites, in the structure's order.", "The formation energy is relative to bcc Cs, solid Hg and solid Br₂.", "Our list of phases has no other structure of this formula, so none was compared."], "structure": {"cell": {"a": 5.207, "b": 29.098, "c": 5.078}, "sites": [["Cs", "4c", 0, 0.07, 0.25], ["Cs", "4c", 0, 0.3156, 0.25], ["Hg", "4c", 0, 0.4725, 0.25], ["Br", "4c", 0, 0.1931, 0.25]], "relaxed_in": "r²SCAN+rVV10", "before_relaxation": {"source": "a calculated one from the Alexandria database", "space_group": "Cmcm", "cell": {"a": 5.257, "b": 30.392, "c": 5.316}, "sites": [["Cs", "4c", 0, 0.0699, 0.25], ["Cs", "4c", 0, 0.3112, 0.25], ["Hg", "4c", 0, 0.4742, 0.25], ["Br", "4c", 0, 0.1915, 0.25]]}}, "values": {"formation_energy_eV_per_atom": -1.098, "energy_above_hull_meV_per_atom": 53, "cohesive_energy_eV_per_atom": 2.04, "band_gap_eV": 0.0, "states_at_fermi_level_per_eV_per_atom": 0.49, "unenhanced_sommerfeld_coefficient_mJ_per_K2_per_mol_of_atoms": 1.16, "density_g_per_cm3": 4.72, "volume_Å3_per_atom": 48.09, "magnetic_order": "none", "formation_energy_with_spin_orbit_eV_per_atom": -1.109, "band_gap_with_spin_orbit_eV": 0.0, "states_at_fermi_level_with_spin_orbit_per_eV_per_atom": 0.43, "dimensions_of_bonding": 3, "is_polar": false, "nearest_neighbours_Å": {"Hg–Hg": 3.0, "Cs–Br": 3.56}, "neighbours": {"Cs1": "1 Br at 3.58 Å and 6 Hg (4 at 3.84 and 2 at 3.85 Å)", "Cs2": "5 Br (1 at 3.56 and 4 at 3.65 Å) [CsBr₅ square pyramid]", "Hg": "2 Hg at 3.00 Å (116° apart) and 6 Cs (4 at 3.84 and 2 at 3.85 Å)", "Br": "6 Cs (1 at 3.56, 1 at 3.58 and 4 at 3.65 Å) [BrCs₆ octahedron, angles 86 to 94°]"}, "lowest_mixture_of_other_formulas": [{"formula": "CsBr", "space_group": "Pm-3m", "share_of_atoms": 0.5, "formation_energy_eV_per_atom": -2.06, "structure_is_from": "the Materials Project"}, {"formula": "CsHg", "space_group": "P-1", "share_of_atoms": 0.5, "formation_energy_eV_per_atom": -0.242, "structure_is_from": "the Materials Project"}], "energy_above_that_mixture_meV_per_atom": 53}, "notes_on_the_results": {"notes": ["No moments survive from a start with parallel spins. The first, coarse run had moments, which died in the relaxation."], "on_the_method": {"known_error": "On compounds with a large volume per atom in our tests, it missed measured formation enthalpies by 0.06 eV per atom and volumes by 1.7% on average. Its competing phases and elements may have used any of our builds. Put on one zero, their energies agreed within 0.13 meV per atom in nine of ten, but about one magnetic run in fifty ended in another state."}}, "run_times": {"relaxation_and_ground_state": ["The learned potential PET-MAD, first guess at the structure, which DFT may not use (8 atoms): 14 s on 4 vCPUs (AMD EPYC).", "Our DFT code, r²SCAN+rVV10 single point, 3 runs (8 atoms): from 13 s (96 k-points, spin-polarised, light settings) to 26 s (30 k-points, spin-polarised) on 4 vCPUs, summing to 53 s.", "Our DFT code, r²SCAN+rVV10 relaxation, 3 runs (8 atoms): from 21 s (240 k-points, 5 steps) to 55 s (96 k-points, spin-polarised, 8 steps) on 16 vCPUs, summing to 1.7 min.", "Our DFT code, r²SCAN+rVV10 single point with band energies (8 atoms, 120 k-points, bands at 125 k-points): 14 s on 16 vCPUs (AMD EPYC).", "Our DFT code, r²SCAN+rVV10 single point with density of states (8 atoms, 60 k-points, 480-point k-mesh for the density of states): 11 s on 16 vCPUs (AMD EPYC).", "Our DFT code, r²SCAN+rVV10+SOC single point with density of states (8 atoms, 60 k-points, 480-point k-mesh for the density of states): 23 s on 16 vCPUs (AMD EPYC).", "Together these used 45 vCPU-minutes."]}}